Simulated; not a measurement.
{"formula": "YBiFe2O6", "space_group": "R3", "property": "lattice thermal conductivity", "of": {"temperature_K": 300}, "method": {"name": "the phonons' Boltzmann equation with three-phonon, four-phonon and isotope scattering but none by spins, and wave-like tunnelling between branches, on forces from r²SCAN+U", "program": "The DFT code, phono3py 4.13 and FourPhonon 1.3, with our own scripts for the force constants", "known_error": "In our test of r²SCAN near 300 K on 44 crystals that are bonded in three dimensions, it lay typically 13% above single crystals' measured values and 50% above polycrystals', and one in ten was off by a factor of 2. None of those was a metal or a magnet, or held hydrogen."}, "notes": ["The crystal is taken as perfectly ordered, and any mixing of its elements on one kind of site, as in a solid solution, would usually lower the conductivity, and greatly if their masses differ widely.", "The conductivity is a mean over directions, for the perfect lattice as it is at 0 K, whether or not that survives to this temperature.", "The force constants were fitted to the forces in 142 randomly displaced supercells, with Born charges found by perturbation theory with PBEsol+U, on the crystal as relaxed in that, with a U of 3.5 eV on Fe.", "The forces are those of the ferrimagnetic state that was calculated, at 0 K. Heat that the spins carry is left out, and so is their scattering of phonons. That scattering would lower the lattice's part, above all where the spins are disordered. In our test at 300 K, MnF₂, MnO and MnTe, and NiO and Fe₂O₃ with a U, came out at 0.7 to 1.4 times their measured conductivities, but Cr₂O₃ at 3.4 times.", "The strongest bonds set the cubic forces' share, which says little of a loosely held atom.", "The carriers' medians are weighted by the heat that each mode carries, and that of the free path needn't be the product of the other two. These medians follow whichever modes still carry the heat, so more scattering can raise them.", "Branches are counted from the lowest at each wavevector.", "The phonons' mesh has 729 wavevectors, and a listed mode's share of the heat is that of all its equivalent wavevectors together. The modes nearest Γ also stand for the longer waves that the mesh misses, so their shares, and those of the lowest frequencies, depend on the mesh.", "Tunnelling between branches is in the conductivity, and is left out of the shares of the heat and of the medians.", "An element's sites are numbered in the order in which the structure lists them.", "The heat capacity and the diffusivity too are the vibrations' alone.", "Wavevectors q are in the reciprocal axes of the conventional cell.", "The vibrations are calculated without spin–orbit coupling, which can shift them with such heavy atoms.", "The remaining notes are on the crystal's structure and ground state.", "In our tests on oxides, the gap in r²SCAN with a U missed measured ones by 0.5 eV on average, and was about as often too wide as too narrow.", "With spin–orbit coupling a gap in r²SCAN+U is usually too narrow, so it needn't be nearer the real one than the gap without.", "r²SCAN+U can choose the wrong magnetic order, or give one to a crystal that really has none."], "values": {"conductivity_W_per_m_K": 3.8, "conductivity_by_axis_W_per_m_K": {"a": 3.9, "b": 3.9, "c": 3.5}, "isotopically_pure_conductivity_W_per_m_K": 3.8, "conductivity_in_100_nm_grains_W_per_m_K": 2.5, "conductivity_by_axis_within_one_100_nm_grain_W_per_m_K": {"a": 2.6, "b": 2.6, "c": 2.2}, "frequency_below_which_heat_is_carried_in_100_nm_grains_cm-1": {"50%": 60, "90%": 241}, "percent_of_heat_by_the_lowest_three_branches_in_100_nm_grains": 77, "lattice_thermal_diffusivity_mm2_per_s": 1.4, "isochoric_heat_capacity_MJ_per_m3_K": 2.8, "heat_carriers": {"median_free_path_nm": 54, "median_speed_km_per_s": 2.7, "median_lifetime_ps": 16, "percent_of_heat_capacity_that_carries_half_the_heat": 0.3}, "frequency_below_which_heat_is_carried_cm-1": {"50%": 48, "90%": 172}, "percent_of_heat_by_frequency_cm-1": {"0 to 50": 59, "50 to 100": 28, "100 to 150": 4, "150 to 200": 1, "200 to 250": 3, "250 to 300": 2, "over 300": 3}, "percent_of_heat_by_branch": {"1": 23, "2": 34, "3": 29, "4": 2, "5": 0, "6": 2, "7 to 30": 10}, "modes_that_carry_the_most_heat": [{"branch": 3, "at": "q = (1/9, 0, 0)", "equivalent_wavevectors": 6, "frequency_cm-1": 49, "speed_km_per_s": 5.8, "lifetime_ps": 18, "percent_of_heat": 8.9}, {"branch": 2, "at": "q = (1/9, 0, 0)", "equivalent_wavevectors": 6, "frequency_cm-1": 24, "speed_km_per_s": 3.0, "lifetime_ps": 56, "percent_of_heat": 7.6}, {"branch": 1, "at": "q = (1/9, 0, 0)", "equivalent_wavevectors": 6, "frequency_cm-1": 23, "speed_km_per_s": 2.9, "lifetime_ps": 53, "percent_of_heat": 6.7}, {"branch": 3, "at": "q = (0, 0, 1/3)", "equivalent_wavevectors": 2, "frequency_cm-1": 42, "speed_km_per_s": 4.9, "lifetime_ps": 39, "percent_of_heat": 5.6}, {"branch": 2, "at": "q = (0, 1/9, 1/3)", "equivalent_wavevectors": 6, "frequency_cm-1": 35, "speed_km_per_s": 2.9, "lifetime_ps": 43, "percent_of_heat": 5.0}, {"branch": 2, "at": "q = (1/9, 0, 1/3)", "equivalent_wavevectors": 6, "frequency_cm-1": 34, "speed_km_per_s": 2.8, "lifetime_ps": 36, "percent_of_heat": 3.8}, {"branch": 3, "at": "q = (1/9, 0, 1/3)", "equivalent_wavevectors": 6, "frequency_cm-1": 62, "speed_km_per_s": 4.8, "lifetime_ps": 12, "percent_of_heat": 3.8}, {"branch": 1, "at": "q = (0, 1/9, 1/3)", "equivalent_wavevectors": 6, "frequency_cm-1": 34, "speed_km_per_s": 2.7, "lifetime_ps": 37, "percent_of_heat": 3.7}], "heat_capacity_weighted_anharmonic_linewidth_percent_of_frequency": 3.8, "cubic_forces_at_classical_thermal_displacements_percent_of_harmonic": 15, "four_phonon_percent_of_heat_carrying_phonons_scattering": 7, "tunnelling_percent_of_conductivity": 14}, "structure": {"cell": {"a": 5.507, "c": 13.753}, "sites": [["Y", "3a", 0, 0, 0], ["Bi", "3a", 0, 0, 0.5004], ["Fe", "3a", 0, 0, 0.224], ["Fe", "3a", 0, 0, 0.7265], ["O", "9b", 0.076, 0.3515, 0.292], ["O", "9b", 0.0971, 0.7487, 0.7939]], "relaxed_in": "r²SCAN+U (U = 2.5 eV on Fe)", "starting_structure": "a calculated one from the Open Quantum Materials Database"}, "ground_state": {"method": "r²SCAN+U", "program": "dft", "energy_above_hull_meV_per_atom": 41, "magnetic_order": "ferrimagnetic"}, "notes_on_the_results": {"notes": ["The conductivity would be 7% higher without four-phonon scattering, and unchanged in the relaxation-time approximation.", "Our own correction for the longest sound waves, which phono3py's mesh samples poorly, gives 19% of the conductivity.", "The grains' walls are taken to scatter every phonon. The conductivity in grains includes 0.52 W/(m K) of tunnelling, which was calculated again with the walls' scattering added to the modes' widths. The values by axis within one grain include tunnelling.", "Tunnelling isn't calculated again for the mean values without four-phonon scattering and with one isotope of each element, but is held at 0.52 W/(m K).", "By the fitted force constants, the lowest optical mode at Γ is 119 cm⁻¹, moving the atoms mostly perpendicular to c, with 54% of its kinetic energy on Bi, 17% on O, 17% on Y and 13% on Fe (11% on Fe2); and the lowest mode of the waves that double the cell, at q = (0, 1/2, 1), is 63 cm⁻¹, with 68% of its kinetic energy on Bi, 12% on Y, 10% on Fe and 10% on O. A mode can be low because its atoms are heavy, so these shares needn't show which atom is held most loosely.", "A separate calculation of its harmonic spectrum, by frozen waves, found no imaginary mode at its own wavevectors.", "The remaining notes are on the crystal's structure and ground state.", "Its opposed Fe moments are equal, as in an antiferromagnet, and it counts as ferrimagnetic only because no symmetry relates their sites."]}, "run_times": {"this_property": ["Drawing of randomly displaced supercells: 2 s on 4 vCPUs (AMD EPYC).", "r²SCAN+U single point, 110 runs (spin-polarised): from 8 s (50 atoms, 6 k-points) to 35 s (40 atoms, 12 k-points) on 16 vCPUs, summing to 26 min.", "r²SCAN+U single point, 36 runs (30 atoms, spin-polarised): from 17 s (9 k-points) to 36 s (12 k-points) on 4 vCPUs, summing to 16 min.", "PBEsol+U single point, 2 runs (10 atoms, spin-polarised): 7 s (4×4×4 k-mesh) and 19 s (7×7×7 k-mesh) on 4 vCPUs (Intel Xeon).", "PBEsol+U relaxation (10 atoms, 4×4×4 k-mesh, spin-polarised, 7 steps): 19 s on 4 vCPUs (Intel Xeon).", "PBEsol+U single point with band energies (10 atoms, 7×7×7 k-mesh, bands at 91 k-points, spin-polarised): 33 s on 16 vCPUs (Intel Xeon).", "PBEsol+U single point with band energies (10 atoms, 7×7×7 k-mesh, bands at 60 k-points, spin-polarised): 26 s on 4 vCPUs (Intel Xeon).", "PBEsol+U DFPT permittivity and Born charges with their ground state (10 atoms, 5×5×5 k-mesh, further k-points of its own for the field's response, spin-polarised): 18 s on 16 vCPUs (AMD EPYC).", "phono3py and FourPhonon, phonon Boltzmann transport with three-phonon scattering and randomly sampled four-phonon processes, after a fit of force constants to given forces (10 atoms, 729 three-phonon q-points): 4.4 min on 16 vCPUs (AMD EPYC).", "Together these used 9.5 vCPU-hours."]}}